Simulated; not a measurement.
{"pair": "C–Al", "atomic_numbers": [6, 13], "series": ["Short-range repulsion between C and another atom", "Short-range repulsion between Al and another atom"], "about": "The energy of two neutral atoms as they're pushed together, over that of the separate atoms in the same method. It sets how an ion scatters and slows in plasma etching, sputtering and implantation. Each value is that of the lowest electronic state found with the nuclei at rest. A real collision can be too fast to stay in that state, and can eject electrons, and in a solid the neighbours change the last few eV.", "method": "All-electron calculations in PySCF, spin-unrestricted, with scalar relativity (spin-free X2C), Gaussian nuclei, density fitting and no spin–orbit coupling. The basis is Dyall's uncontracted all-electron triple-zeta one, to which we added even-tempered diffuse functions, and d and f functions in its gaps. It has no counterpoise correction. Of the functionals, r²SCAN is the main one, and only ωB97M-V has a term for dispersion.", "search": "At each distance r²SCAN searched the spins and the numbers of filled σ, π, δ and φ orbitals, in the like double-zeta basis, with real orbitals and the symmetry C2v. It moved one electron at a time, tried the neighbouring distances' configurations and orbitals, and tried opposite spins on the two atoms. The other methods ranked up to twelve of its configurations within 2 eV of its lowest, in that basis. Its own lowest few and each of theirs were then run in the triple-zeta basis, where each method gives its lowest. They all start from r²SCAN's orbitals, so they can miss a state that it puts higher or lacks, as where Hartree–Fock would part the two spins further, or slide into another of the same symmetry. No solution's stability was tested, so one may be a saddle point, and too high. For each free atom, up to eight within 2 eV were run in every method. A d-block atom was also run from every high-spin filling of its s and d orbitals, and of their hybrids. Under about 100 eV, Hartree–Fock then made a like search of its own for the pair, and gives the lower of its two results. MP2 and CCSD(T) weren't run on that search's states.", "correlated_methods": "CCSD(T) is unrestricted MP2 in the triple-zeta basis, plus the difference between CCSD(T) and MP2 in the double-zeta one, without its highest empty orbitals. For the pair it's the lowest over the configurations that are lowest in r²SCAN, ωB97M-V or MP2. A run with an amplitude over 0.6 has broken down, and isn't counted, for the pair or for an atom. CCSD(T) also needs the same Hartree–Fock determinant in both bases. So under 100 eV it isn't given where a jump in the difference between their MP2 correlation energies suggests otherwise, as at about 0.2% of points. MP2 and CCSD(T) correlate all 19 electrons.", "formulas": "ZBL, Kr–C and Molière aren't calculations of this pair. They're the general screened Coulomb formulas that simulators of sputtering and implantation use, with the last two on Firsov's screening length, as in SDTrimSP's manual (Mutzke et al., report IPP 2019-02).", "numerical_checks": "A sample of 89 pairs was searched again, about twice as widely. Atoms with open d shells are the hardest to search, and there is one such atom in 39 of those pairs, and two in 14. Of the sample's 1845 distances, the second search was over 0.05 eV lower at 5 (at worst by 0.08 eV, for Mg–La at 2.2 Å, or 4% of its energy of 2.11 eV), and the first at 4 (at worst by 0.12 eV, for Br–Zr at 2 Å, or 7.1% of its energy of -1.67 eV). At 24 test geometries of 12 pairs, a much finer grid, exact integrals on the same density, and dropping fewer nearly dependent functions each moved r²SCAN's repulsion by at most 0.004 eV, and at most 0.7%.", "lab_check": "This sort of pair hasn't been checked against measurements, which we have only for pairs of noble gases. Pairs of noble gases missed our check against 26 curves of 14 pairs, which were fitted to the scattering of fast beams between 1954 and 1974, and mostly come from one review (Leonas, Sov. Phys. Usp. 15, 266 (1973)). At the middles of those curves, from 0.4 to 78 eV, r²SCAN's closest approach is off by a mean 5.4% (the mark was 5%, the signed mean is +3.7% and the worst 13%), CCSD(T)'s by 5.4% and the ZBL formula's by 9.7%. In its changes between pairs, of a mean 0.61 Å, r²SCAN is off by 21% (the mark was a third), with the right sign in 219 of the 222 over 0.1 Å.", "free_atoms_in_r²SCAN": {"C": {"spin": 2, "highest_filled_level_eV": -6.57}, "Al": {"spin": 1, "highest_filled_level_eV": -3.33}}, "energies_eV": [{"distance_Å": 0.07, "r²SCAN": 10149.2, "LDA": 10145.2, "PBE0": 10149.9, "ωB97M-V": 10152.0, "Hartree–Fock": 10154.9, "MP2": 10150.6, "CCSD(T)": 10151.3, "ZBL": 9820.9, "Kr–C": 10287.1, "Molière": 9785.0}, {"distance_Å": 0.1, "r²SCAN": 6034.0, "LDA": 6029.1, "PBE0": 6034.0, "ωB97M-V": 6035.9, "Hartree–Fock": 6038.5, "MP2": 6034.3, "CCSD(T)": 6035.0, "ZBL": 5794.1, "Kr–C": 6115.4, "Molière": 5831.7}, {"distance_Å": 0.125, "r²SCAN": 4238.2, "LDA": 4233.0, "PBE0": 4237.9, "ωB97M-V": 4239.5, "Hartree–Fock": 4241.9, "MP2": 4237.8, "CCSD(T)": 4238.4, "ZBL": 4062.9, "Kr–C": 4312.4, "Molière": 4121.0}, {"distance_Å": 0.15, "r²SCAN": 3128.1, "LDA": 3122.6, "PBE0": 3127.7, "ωB97M-V": 3129.1, "Hartree–Fock": 3132.7, "MP2": 3128.0, "CCSD(T)": 3128.6, "ZBL": 2989.1, "Kr–C": 3192.4, "Molière": 3055.3}, {"distance_Å": 0.2, "r²SCAN": 1899.1, "LDA": 1893.3, "PBE0": 1898.7, "ωB97M-V": 1899.7, "Hartree–Fock": 1903.8, "MP2": 1899.3, "CCSD(T)": 1899.8, "ZBL": 1775.0, "Kr–C": 1925.5, "Molière": 1847.8}, {"distance_Å": 0.25, "r²SCAN": 1258.6, "LDA": 1253.2, "PBE0": 1258.6, "ωB97M-V": 1259.3, "Hartree–Fock": 1264.6, "MP2": 1260.1, "CCSD(T)": 1260.6, "ZBL": 1141.7, "Kr–C": 1262.8, "Molière": 1218.3}, {"distance_Å": 0.3, "r²SCAN": 866.4, "LDA": 861.8, "PBE0": 866.3, "ωB97M-V": 867.0, "Hartree–Fock": 871.7, "MP2": 867.6, "CCSD(T)": 868.1, "ZBL": 774.2, "Kr–C": 874.7, "Molière": 852.6}, {"distance_Å": 0.35, "r²SCAN": 608.2, "LDA": 604.3, "PBE0": 608.2, "ωB97M-V": 608.7, "Hartree–Fock": 612.6, "MP2": 609.0, "CCSD(T)": 609.4, "ZBL": 545.5, "Kr–C": 629.7, "Molière": 623.3}, {"distance_Å": 0.4, "r²SCAN": 433.8, "LDA": 430.5, "PBE0": 433.9, "ωB97M-V": 434.5, "Hartree–Fock": 437.7, "MP2": 434.4, "CCSD(T)": 434.8, "ZBL": 396.0, "Kr–C": 466.4, "Molière": 471.0}, {"distance_Å": 0.45, "r²SCAN": 314.5, "LDA": 311.5, "PBE0": 314.6, "ωB97M-V": 315.1, "Hartree–Fock": 318.0, "MP2": 314.8, "CCSD(T)": 315.3, "ZBL": 294.4, "Kr–C": 353.2, "Molière": 365.2}, {"distance_Å": 0.5, "r²SCAN": 231.9, "LDA": 229.1, "PBE0": 232.0, "ωB97M-V": 232.4, "Hartree–Fock": 235.1, "MP2": 232.0, "CCSD(T)": 232.6, "ZBL": 223.3, "Kr–C": 272.2, "Molière": 288.9}, {"distance_Å": 0.6, "r²SCAN": 132.8, "LDA": 130.3, "PBE0": 132.9, "ωB97M-V": 133.2, "Hartree–Fock": 135.6, "MP2": 132.9, "CCSD(T)": 133.4, "ZBL": 134.8, "Kr–C": 168.8, "Molière": 189.1}, {"distance_Å": 0.7, "r²SCAN": 81.31, "LDA": 79.13, "PBE0": 81.33, "ωB97M-V": 81.58, "Hartree–Fock": 83.84, "MP2": 81.39, "CCSD(T)": 81.87, "ZBL": 85.52, "Kr–C": 109.4, "Molière": 129.0}, {"distance_Å": 0.8, "r²SCAN": 52.58, "LDA": 50.74, "PBE0": 52.62, "ωB97M-V": 52.77, "Hartree–Fock": 54.97, "MP2": 52.69, "CCSD(T)": 53.12, "ZBL": 56.34, "Kr–C": 73.35, "Molière": 90.46}, {"distance_Å": 0.9, "r²SCAN": 34.99, "LDA": 33.48, "PBE0": 35.06, "ωB97M-V": 35.13, "Hartree–Fock": 37.25, "MP2": 35.12, "CCSD(T)": 35.49, "ZBL": 38.22, "Kr–C": 50.59, "Molière": 64.71}, {"distance_Å": 1.0, "r²SCAN": 23.11, "LDA": 21.82, "PBE0": 23.2, "ωB97M-V": 23.22, "Hartree–Fock": 25.29, "MP2": 23.24, "CCSD(T)": 23.55, "ZBL": 26.54, "Kr–C": 35.7, "Molière": 46.97}, {"distance_Å": 1.1, "r²SCAN": 14.69, "LDA": 13.52, "PBE0": 14.79, "ωB97M-V": 14.81, "Hartree–Fock": 16.83, "MP2": 14.84, "CCSD(T)": 15.08, "ZBL": 18.78, "Kr–C": 25.67, "Molière": 34.47}, {"distance_Å": 1.2, "r²SCAN": 8.82, "LDA": 7.705, "PBE0": 8.936, "ωB97M-V": 8.961, "Hartree–Fock": 10.81, "MP2": 9.013, "CCSD(T)": 9.179, "ZBL": 13.5, "Kr–C": 18.75, "Molière": 25.53}, {"distance_Å": 1.3, "r²SCAN": 4.2, "LDA": 3.207, "PBE0": 4.316, "ωB97M-V": 4.531, "Hartree–Fock": 5.94, "MP2": 4.658, "CCSD(T)": 4.618, "ZBL": 9.845, "Kr–C": 13.88, "Molière": 19.04}, {"distance_Å": 1.4, "r²SCAN": 1.138, "LDA": 0.263, "PBE0": 1.301, "ωB97M-V": 1.534, "Hartree–Fock": 2.789, "MP2": 1.7, "CCSD(T)": 1.605, "ZBL": 7.265, "Kr–C": 10.38, "Molière": 14.29}, {"distance_Å": 1.5, "r²SCAN": -0.735, "LDA": -1.543, "PBE0": -0.576, "ωB97M-V": -0.485, "Hartree–Fock": 0.464, "MP2": -0.422, "CCSD(T)": -0.373, "ZBL": 5.421, "Kr–C": 7.839, "Molière": 10.78}, {"distance_Å": 1.6, "r²SCAN": -2.109, "LDA": -2.847, "PBE0": -2.023, "ωB97M-V": -1.943, "Hartree–Fock": -1.033, "MP2": -1.864, "CCSD(T)": -1.821, "ZBL": 4.086, "Kr–C": 5.964, "Molière": 8.17}], "closest_approach": {"about": "The turning point of a head-on collision with that energy in the centre-of-mass frame, by interpolating each method's energies.", "values": [{"energy_eV": 1, "distance_Å": {"r²SCAN": 1.406, "LDA": 1.37, "PBE0": 1.413, "ωB97M-V": 1.423, "Hartree–Fock": 1.473, "MP2": 1.429, "CCSD(T)": 1.427, "ZBL": 2.152, "Kr–C": 2.304, "Molière": 2.397}, "formulas'_errors_in_%_of_r²SCAN's_distance": {"ZBL": 53.1, "Kr–C": 63.8, "Molière": 70.5}, "of_the_methods_but_Hartree–Fock": {"spread_in_%_of_r²SCAN's_distance": 4.2, "against_ZBL": "all stop the atoms closer together"}}, {"energy_eV": 3, "distance_Å": {"r²SCAN": 1.334, "LDA": 1.306, "PBE0": 1.338, "ωB97M-V": 1.346, "Hartree–Fock": 1.392, "MP2": 1.352, "CCSD(T)": 1.349, "ZBL": 1.713, "Kr–C": 1.862, "Molière": 1.973}, "formulas'_errors_in_%_of_r²SCAN's_distance": {"ZBL": 28.4, "Kr–C": 39.5, "Molière": 47.9}, "of_the_methods_but_Hartree–Fock": {"spread_in_%_of_r²SCAN's_distance": 3.4, "against_ZBL": "all stop the atoms closer together"}}, {"energy_eV": 10, "distance_Å": {"r²SCAN": 1.178, "LDA": 1.157, "PBE0": 1.18, "ωB97M-V": 1.18, "Hartree–Fock": 1.215, "MP2": 1.181, "CCSD(T)": 1.184, "ZBL": 1.295, "Kr–C": 1.413, "Molière": 1.527}, "formulas'_errors_in_%_of_r²SCAN's_distance": {"ZBL": 9.9, "Kr–C": 20.0, "Molière": 29.6}, "of_the_methods_but_Hartree–Fock": {"spread_in_%_of_r²SCAN's_distance": 2.3, "against_ZBL": "all stop the atoms closer together"}}, {"energy_eV": 30, "distance_Å": {"r²SCAN": 0.938, "LDA": 0.926, "PBE0": 0.938, "ωB97M-V": 0.939, "Hartree–Fock": 0.956, "MP2": 0.939, "CCSD(T)": 0.942, "ZBL": 0.966, "Kr–C": 1.052, "Molière": 1.146}, "formulas'_errors_in_%_of_r²SCAN's_distance": {"ZBL": 3.0, "Kr–C": 12.2, "Molière": 22.2}, "of_the_methods_but_Hartree–Fock": {"spread_in_%_of_r²SCAN's_distance": 1.6, "against_ZBL": "all stop the atoms closer together"}}, {"energy_eV": 100, "distance_Å": {"r²SCAN": 0.656, "LDA": 0.652, "PBE0": 0.656, "ωB97M-V": 0.657, "Hartree–Fock": 0.662, "MP2": 0.656, "CCSD(T)": 0.657, "ZBL": 0.665, "Kr–C": 0.722, "Molière": 0.771}, "formulas'_errors_in_%_of_r²SCAN's_distance": {"ZBL": 1.3, "Kr–C": 10.0, "Molière": 17.5}, "of_the_methods_but_Hartree–Fock": {"spread_in_%_of_r²SCAN's_distance": 0.9, "against_ZBL": "all stop the atoms closer together"}}, {"energy_eV": 300, "distance_Å": {"r²SCAN": 0.4576, "LDA": 0.456, "PBE0": 0.4576, "ωB97M-V": 0.4579, "Hartree–Fock": 0.4594, "MP2": 0.4577, "CCSD(T)": 0.458, "ZBL": 0.4467, "Kr–C": 0.481, "Molière": 0.4917}, "formulas'_errors_in_%_of_r²SCAN's_distance": {"ZBL": -2.4, "Kr–C": 5.1, "Molière": 7.5}, "of_the_methods_but_Hartree–Fock": {"spread_in_%_of_r²SCAN's_distance": 0.4, "against_ZBL": "all stop the atoms farther apart"}}, {"energy_eV": 1000, "distance_Å": {"r²SCAN": 0.2804, "LDA": 0.2797, "PBE0": 0.2804, "ωB97M-V": 0.2805, "Hartree–Fock": 0.2811, "MP2": 0.2806, "CCSD(T)": 0.2806, "ZBL": 0.2664, "Kr–C": 0.2811, "Molière": 0.2768}, "formulas'_errors_in_%_of_r²SCAN's_distance": {"ZBL": -5.0, "Kr–C": 0.2, "Molière": -1.3}, "of_the_methods_but_Hartree–Fock": {"spread_in_%_of_r²SCAN's_distance": 0.3, "against_ZBL": "all stop the atoms farther apart"}}, {"energy_eV": 3000, "distance_Å": {"r²SCAN": 0.1537, "LDA": 0.1536, "PBE0": 0.1537, "ωB97M-V": 0.1538, "Hartree–Fock": 0.1539, "MP2": 0.1537, "CCSD(T)": 0.1538, "ZBL": 0.1497, "Kr–C": 0.1556, "Molière": 0.1516}, "formulas'_errors_in_%_of_r²SCAN's_distance": {"ZBL": -2.6, "Kr–C": 1.2, "Molière": -1.4}, "of_the_methods_but_Hartree–Fock": {"spread_in_%_of_r²SCAN's_distance": 0.1, "against_ZBL": "all stop the atoms farther apart"}}]}, "momentum_transfer_cross_section": {"about": "The classical scattering integral of 1 − cos θ over the impact area, at that energy in the centre-of-mass frame, by our own quadrature. A calculated curve counts only where it's positive, so the pair's attraction is left out. The nuclear stopping is the energy that the moving atom loses to one at rest, integrated over the impact area, and so is that area times half its loss in a head-on collision. It's for the elements' mean masses, and leaves out electronic stopping.", "values": [{"energy_eV": 100, "area_Å²": {"r²SCAN": 1.75, "LDA": 1.72, "PBE0": 1.75, "ωB97M-V": 1.75, "Hartree–Fock": 1.8, "MP2": 1.75, "CCSD(T)": 1.76, "ZBL": 1.78, "Kr–C": 2.11, "Molière": 2.47}, "formulas'_errors_in_%_of_r²SCAN's_area": {"ZBL": 1.8, "Kr–C": 20.5, "Molière": 41.1}, "nuclear_stopping": {"C on Al": {"energy_in_the_laboratory_eV": 145, "eV_Å²": {"r²SCAN": 108.0, "ZBL": 110.0}}, "Al on C": {"energy_in_the_laboratory_eV": 325, "eV_Å²": {"r²SCAN": 243.0, "ZBL": 247.0}}}}, {"energy_eV": 300, "area_Å²": {"r²SCAN": 0.866, "LDA": 0.857, "PBE0": 0.866, "ωB97M-V": 0.867, "Hartree–Fock": 0.875, "MP2": 0.865, "CCSD(T)": 0.867, "ZBL": 0.849, "Kr–C": 0.994, "Molière": 1.09}, "formulas'_errors_in_%_of_r²SCAN's_area": {"ZBL": -1.9, "Kr–C": 14.9, "Molière": 26.0}, "nuclear_stopping": {"C on Al": {"energy_in_the_laboratory_eV": 434, "eV_Å²": {"r²SCAN": 160.0, "ZBL": 157.0}}, "Al on C": {"energy_in_the_laboratory_eV": 974, "eV_Å²": {"r²SCAN": 359.0, "ZBL": 353.0}}}}, {"energy_eV": 1000, "area_Å²": {"r²SCAN": 0.358, "LDA": 0.356, "PBE0": 0.358, "ωB97M-V": 0.358, "Hartree–Fock": 0.36, "MP2": 0.358, "CCSD(T)": 0.359, "ZBL": 0.328, "Kr–C": 0.373, "Molière": 0.374}, "formulas'_errors_in_%_of_r²SCAN's_area": {"ZBL": -8.4, "Kr–C": 4.1, "Molière": 4.6}, "nuclear_stopping": {"C on Al": {"energy_in_the_laboratory_eV": 1445, "eV_Å²": {"r²SCAN": 221.0, "ZBL": 202.0}}, "Al on C": {"energy_in_the_laboratory_eV": 3246, "eV_Å²": {"r²SCAN": 495.0, "ZBL": 454.0}}}}, {"energy_eV": 3000, "area_Å²": {"r²SCAN": 0.126, "LDA": 0.126, "PBE0": 0.126, "ωB97M-V": 0.126, "Hartree–Fock": 0.126, "MP2": 0.126, "CCSD(T)": 0.126, "ZBL": 0.116, "Kr–C": 0.128, "Molière": 0.123}, "formulas'_errors_in_%_of_r²SCAN's_area": {"ZBL": -7.7, "Kr–C": 1.5, "Molière": -2.2}, "nuclear_stopping": {"C on Al": {"energy_in_the_laboratory_eV": 4335, "eV_Å²": {"r²SCAN": 233.0, "ZBL": 215.0}}, "Al on C": {"energy_in_the_laboratory_eV": 9739, "eV_Å²": {"r²SCAN": 523.0, "ZBL": 483.0}}}}]}, "electronic_states": {"about": "In r²SCAN. The screening is the energy as a share of the bare nuclei's repulsion. The spin is the excess of electrons with one spin over those with the other, or 2S. Where S² is well over S(S + 1), the determinant mixes several spin states, and its spin needn't be the true ground state's. Other methods' spins are given where their lowest configuration's differs. A dipole is positive if the second atom's end is. The next configuration's energy is over the lowest's, and is given only where one that was run lies within 1 eV. It has to differ in its numbers of σ, π, δ or φ electrons, or of doubly filled orbitals.", "values": [{"distance_Å": 0.07, "screening": 0.633, "electrons": "11 σ, 8 π", "spin": 1, "S²": 0.75, "highest_filled_level_eV": -2.16, "dipole_D": 5.03, "starts_tried": 7}, {"distance_Å": 0.1, "screening": 0.537, "electrons": "11 σ, 8 π", "spin": 1, "S²": 0.75, "highest_filled_level_eV": -2.1, "dipole_D": 6.02, "starts_tried": 8}, {"distance_Å": 0.125, "screening": 0.472, "electrons": "11 σ, 8 π", "spin": 1, "S²": 0.75, "highest_filled_level_eV": -1.93, "dipole_D": 5.02, "starts_tried": 8}, {"distance_Å": 0.15, "screening": 0.418, "electrons": "11 σ, 8 π", "spin": 1, "S²": 0.75, "highest_filled_level_eV": -2.04, "dipole_D": 0.49, "starts_tried": 7}, {"distance_Å": 0.2, "screening": 0.338, "electrons": "11 σ, 8 π", "spin": 1, "S²": 0.75, "highest_filled_level_eV": -9.5, "dipole_D": -1.41, "starts_tried": 6}, {"distance_Å": 0.25, "screening": 0.28, "electrons": "12 σ, 7 π", "spin": 1, "S²": 0.76, "highest_filled_level_eV": -7.72, "dipole_D": -2.19, "next_configuration_eV": 0.44, "starts_tried": 6}, {"distance_Å": 0.3, "screening": 0.231, "electrons": "12 σ, 7 π", "spin": 1, "S²": 0.76, "highest_filled_level_eV": -7.28, "dipole_D": -2.0, "next_configuration_eV": 0.28, "starts_tried": 6}, {"distance_Å": 0.35, "screening": 0.19, "electrons": "11 σ, 8 π", "spin": 1, "S²": 0.83, "highest_filled_level_eV": -6.66, "dipole_D": 0.94, "next_configuration_eV": 0.05, "starts_tried": 6}, {"distance_Å": 0.4, "screening": 0.154, "electrons": "11 σ, 8 π", "spin": 1, "S²": 0.81, "highest_filled_level_eV": -6.59, "dipole_D": 1.44, "next_configuration_eV": 0.56, "starts_tried": 6}, {"distance_Å": 0.45, "screening": 0.126, "electrons": "11 σ, 8 π", "spin": 1, "S²": 0.78, "highest_filled_level_eV": -6.63, "dipole_D": 1.76, "starts_tried": 6}, {"distance_Å": 0.5, "screening": 0.103, "electrons": "11 σ, 8 π", "spin": 1, "S²": 0.76, "highest_filled_level_eV": -6.81, "dipole_D": 1.93, "starts_tried": 6}, {"distance_Å": 0.6, "screening": 0.071, "electrons": "11 σ, 8 π", "spin": 1, "S²": 0.75, "highest_filled_level_eV": -6.96, "dipole_D": 2.08, "starts_tried": 6}, {"distance_Å": 0.7, "screening": 0.0507, "electrons": "11 σ, 8 π", "spin": 1, "S²": 0.75, "highest_filled_level_eV": -6.74, "dipole_D": 2.21, "starts_tried": 6}, {"distance_Å": 0.8, "screening": 0.0375, "electrons": "11 σ, 8 π", "spin": 1, "S²": 0.76, "highest_filled_level_eV": -6.72, "dipole_D": 2.33, "starts_tried": 6}, {"distance_Å": 0.9, "screening": 0.028, "electrons": "11 σ, 8 π", "spin": 1, "S²": 0.76, "highest_filled_level_eV": -6.77, "dipole_D": 2.42, "starts_tried": 6}, {"distance_Å": 1.0, "screening": 0.0206, "electrons": "11 σ, 8 π", "spin": 1, "S²": 0.76, "highest_filled_level_eV": -6.89, "dipole_D": 2.51, "starts_tried": 6}, {"distance_Å": 1.1, "screening": 0.0144, "electrons": "11 σ, 8 π", "spin": 1, "S²": 0.77, "highest_filled_level_eV": -6.47, "dipole_D": 2.7, "next_configuration_eV": 0.98, "starts_tried": 8}, {"distance_Å": 1.2, "screening": 0.00942, "electrons": "11 σ, 8 π", "spin": 1, "S²": 0.77, "highest_filled_level_eV": -6.0, "dipole_D": 2.99, "next_configuration_eV": 0.08, "starts_tried": 11}, {"distance_Å": 1.3, "screening": 0.00486, "electrons": "12 σ, 7 π", "spin": 1, "S²": 1.32, "highest_filled_level_eV": -5.78, "dipole_D": 2.17, "next_configuration_eV": 0.68, "starts_tried": 12}, {"distance_Å": 1.4, "screening": 0.00142, "electrons": "12 σ, 7 π", "spin": 1, "S²": 1.38, "highest_filled_level_eV": -5.4, "dipole_D": 2.43, "next_configuration_eV": 0.57, "starts_tried": 12}, {"distance_Å": 1.5, "screening": -0.000981, "electrons": "12 σ, 7 π", "spin": 1, "S²": 1.4, "highest_filled_level_eV": -5.13, "dipole_D": 2.65, "spin_in_other_methods": {"PBE0": 3, "ωB97M-V": 3, "Hartree–Fock": 3, "MP2": 3, "CCSD(T)": 3}, "next_configuration_eV": 0.09, "starts_tried": 13}, {"distance_Å": 1.6, "screening": -0.003, "electrons": "13 σ, 6 π", "spin": 3, "S²": 3.76, "highest_filled_level_eV": -5.41, "dipole_D": 0.69, "next_configuration_eV": 0.32, "starts_tried": 14}]}, "convergence_with_the_basis": [{"distance_Å": 0.15, "r²SCAN_eV": {"double_zeta": 3136.5, "triple_zeta": 3128.1, "quadruple_zeta": 3127.7}, "triple_over_quadruple_in_%": 0.0}, {"distance_Å": 0.45, "r²SCAN_eV": {"double_zeta": 316.2, "triple_zeta": 314.5, "quadruple_zeta": 314.4}, "triple_over_quadruple_in_%": 0.0}, {"distance_Å": 0.9, "r²SCAN_eV": {"double_zeta": 35.51, "triple_zeta": 34.99, "quadruple_zeta": 34.95}, "triple_over_quadruple_in_%": 0.1}, {"distance_Å": 1.3, "r²SCAN_eV": {"double_zeta": 4.305, "triple_zeta": 4.2, "quadruple_zeta": 4.191}, "triple_over_quadruple_in_%": 0.2}], "against_VASP": {"about": "How close VASP's PAW files can come. These are other runs than those above: r²SCAN without spin and with Fermi smearing of 0.3 eV, for the pair and its atoms, so that both codes treat spin and occupations alike. The values are free energies. VASP had its PBE-made files, a cubic box of 11 Å and the stated cutoff. Its error is against PySCF with all electrons, and includes those of its frozen cores, its overlapping spheres, its cutoff and its box, and that of PySCF's basis. The box's reached 3.5% in tests with Cs, at 3 eV. VASP's error is given as a percentage only where the all-electron repulsion is over 3 eV. A null is a run that didn't converge or finish, as VASP's may not where its spheres overlap far.", "values": [{"distance_Å": 0.5, "all_electrons_eV": 231.5, "VASP_eV": {"C and Al at 400 eV": 135.7, "C_h_GW and Al_sv_GW at 900 eV": null}, "error_in_%": {"C and Al at 400 eV": -41.4}}, {"distance_Å": 0.6, "all_electrons_eV": 132.4, "VASP_eV": {"C and Al at 400 eV": 93.9, "C_h_GW and Al_sv_GW at 900 eV": null}, "error_in_%": {"C and Al at 400 eV": -29.1}}, {"distance_Å": 0.7, "all_electrons_eV": 80.83, "VASP_eV": {"C and Al at 400 eV": 67.77, "C_h_GW and Al_sv_GW at 900 eV": null}, "error_in_%": {"C and Al at 400 eV": -16.2}}, {"distance_Å": 0.8, "all_electrons_eV": 52.07, "VASP_eV": {"C and Al at 400 eV": 48.86, "C_h_GW and Al_sv_GW at 900 eV": null}, "error_in_%": {"C and Al at 400 eV": -6.2}}, {"distance_Å": 0.9, "all_electrons_eV": 34.46, "VASP_eV": {"C and Al at 400 eV": 34.01, "C_h_GW and Al_sv_GW at 900 eV": 35.01}, "error_in_%": {"C and Al at 400 eV": -1.3, "C_h_GW and Al_sv_GW at 900 eV": 1.6}}, {"distance_Å": 1.0, "all_electrons_eV": 22.56, "VASP_eV": {"C and Al at 400 eV": 22.54, "C_h_GW and Al_sv_GW at 900 eV": 22.89}, "error_in_%": {"C and Al at 400 eV": -0.1, "C_h_GW and Al_sv_GW at 900 eV": 1.5}}, {"distance_Å": 1.1, "all_electrons_eV": 14.05, "VASP_eV": {"C and Al at 400 eV": 14.04, "C_h_GW and Al_sv_GW at 900 eV": 14.19}, "error_in_%": {"C and Al at 400 eV": -0.1, "C_h_GW and Al_sv_GW at 900 eV": 1.0}}, {"distance_Å": 1.2, "all_electrons_eV": 7.916, "VASP_eV": {"C and Al at 400 eV": 7.906, "C_h_GW and Al_sv_GW at 900 eV": 7.98}, "error_in_%": {"C and Al at 400 eV": -0.1, "C_h_GW and Al_sv_GW at 900 eV": 0.8}}, {"distance_Å": 1.3, "all_electrons_eV": 3.564, "VASP_eV": {"C and Al at 400 eV": 3.57, "C_h_GW and Al_sv_GW at 900 eV": 3.6}, "error_in_%": {"C and Al at 400 eV": 0.2, "C_h_GW and Al_sv_GW at 900 eV": 1.0}}, {"distance_Å": 1.4, "all_electrons_eV": 0.605, "VASP_eV": {"C and Al at 400 eV": 0.619, "C_h_GW and Al_sv_GW at 900 eV": 0.625}}, {"distance_Å": 1.5, "all_electrons_eV": -1.286, "VASP_eV": {"C and Al at 400 eV": -1.275, "C_h_GW and Al_sv_GW at 900 eV": -1.276}}, {"distance_Å": 1.6, "all_electrons_eV": -2.425, "VASP_eV": {"C and Al at 400 eV": -2.419, "C_h_GW and Al_sv_GW at 900 eV": -2.423}}]}, "run_times": ["a free atom's levels in PySCF, in r²SCAN and then Hartree–Fock, to choose its frozen core, 2 runs (1 atoms): 2 s each on 16 vCPUs (AMD EPYC).", "all-electron runs of a free atom in PySCF: a search of its configurations in r²SCAN, and then LDA, PBE0, ωB97M-V, Hartree–Fock, MP2 and CCSD(T), 2 runs (1 atoms): 6 to 30 s each on 16 vCPUs (AMD EPYC).", "all-electron runs of the pair at each distance in PySCF: a search of its configurations in r²SCAN, and then LDA, PBE0, ωB97M-V, Hartree–Fock, MP2 and CCSD(T) (2 atoms): 690 s on 16 vCPUs (Intel Xeon).", "a search of the pair's configurations, in all-electron Hartree–Fock in PySCF (2 atoms): 52 s on 16 vCPUs (Intel Xeon).", "all-electron r²SCAN single points without spin in PySCF, of the pair and its atoms (2 atoms): 25 s on 16 vCPUs (AMD EPYC)."]}